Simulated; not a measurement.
{"property": "migration barrier of a dopant or an impurity", "host": "ZrSiO4", "host_structure": "zircon-type", "guest": "Zn", "defect": "interstitial Zn", "charge": 2, "unpaired_electrons": 0, "choice_of_charge": "A rough first look in r²SCAN tried the charges +2 and 0. This one was taken as the lowest of those over part of the gap. It needn't be the stable one at a given Fermi level.", "definition": "The highest point of the lowest path that was found on which the guest can travel without end in at least one direction, counted from the defect's lowest form (a form is a relaxed local minimum), at a fixed charge and spin. As for diffusion in equilibrium, the path needn't pass through that form, though a guest that starts there has to get out of it first. The guest may take a host atom's site while that atom stays beside it (within 3.3 Å for the lowest form, unless the path has a lower one, and about 4.7 Å on the way, or 0.3 Å more in the larger cell). It leaves out the energy to form the defect, and any trapping at others.", "method": "Plane-wave PAW DFT in our DFT code, on the host's r²SCAN lattice, with the supercell fixed and all atoms free. Forms were relaxed from many starts and joined by climbing-image elastic bands, in r²SCAN at 420 eV, in 96 sites with one mean-value k-point. The search then went on from its low forms and hops in 324 sites with the Γ point. In all it took 59 relaxations and 35 bands in r²SCAN. r²SCAN's barrier is from single points on the deciding structures, at 520 eV with one mean-value k-point. HSE06's adds to each of those the change from r²SCAN to HSE06 in the 96-site cell, where both relaxed the forms and the bands. HSE06 had no search of its own. The barrier has no spin polarisation. Single points at 420 eV, with the searches' k-points, then tested the lowest form and the highest saddle against r²SCAN's triplet and, if that lay under 2.5 eV above, against a start with opposite spins. Warnings about magnetism can come from those. A charged cell has a uniform background, and no correction, which would nearly cancel in a barrier. There is no zero-point, thermal, spin–orbit or added dispersion term.", "known_errors": "Against measured barriers of interstitials, r²SCAN missed 13 in covalent semiconductors, mostly silicon, by 0.11 eV on average (at worst 0.75 too low); 5 of H, Li and He in TiO₂, SnO₂ and In₂O₃ by 0.42 eV on average (at worst 1.15 too low); and 10 loosely measured ones, most in nitrides, by 0.43 eV on average (at worst 1.15 too low). HSE06 did about as well. None was of a halogen or in HfO₂, ZrO₂ or Al₂O₃, and a measured barrier can include trapping or be along a harder direction. The search can miss a lower form or path. A second one, with other random starts and twice the effort, moved 3 of 97 barriers by over 0.1 eV. VASP, on the same structures, came within 0.02 eV of 18 r²SCAN barriers of closed-shell defects in hosts with a gap, on average, and 0.11 at worst.", "migration_barrier_eV": {"r2SCAN": 0.03, "HSE06": null}, "r2SCAN_barrier_is_for_travel": "along [0 0 1]", "why_null": {"HSE06": "In the smaller cell the highest point of its hop was an end that had to be held in place, so HSE06's change wasn't taken at a saddle."}, "directions": {"about": "These are r²SCAN's as relaxed, and those by extent count from form A. Directions and planes are in the conventional cell, and stand for their equivalents, which together may span more dimensions than one path does. All but the lowest had a lighter search, and so are upper bounds.", "r2SCAN_barriers_by_extent_of_travel_eV": {"along [0 0 1]": 0.03, "in all three dimensions": 2.1}}, "path": {"about": "Structures and energies here are r²SCAN's as relaxed, before the final single points, and energies count from form A. A letter stands for all of a form's copies by symmetry, and a hop may be taken either way. Up to five of the lowest forms are listed, with those on the path. Other atoms than those named may lie well off their sites.", "forms": {"A": {"r2SCAN_energy_eV": 0.0, "is": "Zn between the sites. Nearest to the guest are 4 O at 1.90 to 2.07 Å and 2 O at 2.27 Å."}, "B": {"r2SCAN_energy_eV": 0.03, "is": "Zn between the sites. Nearest to the guest are 4 O at 1.89 to 1.96 Å."}, "C": {"r2SCAN_energy_eV": 1.15, "is": "Zn between the sites. Nearest to the guest are 4 O at 1.83 to 1.97 Å."}}, "hops": [{"hop": 1, "between": ["A", "B"], "largest_moves": "Zn by 0.8 Å", "r2SCAN_energies_along_it_eV": [0.0, 0.01, 0.02, 0.03, 0.03], "is_the_highest": true}], "a_sequence_of_hops_that_repeats": [1, 1], "at_the_highest_saddle": "Nearest to the guest are 4 O at 1.89 to 1.96 Å."}, "r2SCAN_as_relaxed_by_sites_in_the_supercell_eV": {"96": 0.04, "324": 0.03}, "structures": {"about": "The cells are the host's r²SCAN ones. The atoms are those within 4.5 Å of the guest, in Å from it, as r²SCAN relaxed them. The saddle needn't lie beside the lowest form.", "space_group": "I4_1/amd (141)", "conventional_cell_ang": [[6.624, 0.0, 0.0], [0.0, 6.624, 0.0], [0.0, 0.0, 5.988]], "supercell_ang": [[-9.935, 9.935, 8.982], [9.935, -9.935, 8.982], [9.935, 9.935, -8.982]], "lowest_form": ["Zn 0.00 0.00 0.00", "O -1.84 -0.37 -0.30", "O 1.84 -0.37 0.29", "O -0.42 1.66 1.15", "O 0.42 1.66 -1.15", "O -0.43 -1.48 1.66", "O 0.43 -1.48 -1.67", "Si -1.78 -1.66 0.76", "Si 1.78 -1.66 -0.77", "Zr 1.82 1.90 0.80", "Zr -1.82 1.90 -0.81", "O 1.68 0.55 2.63", "O -1.68 0.55 -2.64", "Zr 1.71 -1.60 2.28", "Zr -1.72 -1.60 -2.29", "Si -1.66 1.74 2.23", "Si 1.66 1.74 -2.24", "O 1.73 -2.81 0.35", "O -1.73 -2.81 -0.36", "O -2.87 1.80 1.14", "O 2.87 1.80 -1.15", "O -1.69 0.51 3.29", "O 1.68 0.51 -3.30", "O -2.91 -1.64 1.88", "O 2.91 -1.64 -1.89", "O 1.64 3.88 0.32", "O -1.65 3.88 -0.33", "O 1.69 2.99 2.67", "O -1.69 2.99 -2.68", "O 3.81 1.78 1.19", "O -3.81 1.78 -1.19", "Zr -1.69 -1.56 3.78", "Zr 1.68 -1.56 -3.78", "O 0.43 -1.55 4.13", "O -0.44 -1.55 -4.13", "Si 1.66 1.74 3.74", "Si -1.67 1.74 -3.75", "O 3.76 -1.56 1.83", "O -3.77 -1.56 -1.84"], "highest_saddle": ["Zn 0.00 0.00 0.00", "O 1.80 -0.37 -0.44", "O -0.37 1.79 0.49", "O -1.65 -0.41 -0.97", "O -0.41 -1.63 1.01", "Si -1.75 -1.74 0.03", "O 0.50 1.68 -1.83", "O 1.68 0.51 1.89", "Zr 1.91 1.91 0.03", "Si 1.77 -1.65 -1.49", "Si -1.65 1.77 1.55", "Zr -1.68 1.83 -1.53", "Zr 1.83 -1.68 1.58", "O 0.49 -1.59 -2.48", "O -1.60 0.49 2.54", "O 1.76 -2.81 -0.37", "O -2.81 1.77 0.42", "O -1.68 -2.87 -1.09", "O -2.87 -1.68 1.15", "O -1.60 0.52 -3.36", "Zr -1.60 -1.62 -3.01", "O 0.51 -1.59 3.41", "Si 1.71 1.72 -2.95", "Zr -1.63 -1.60 3.06", "Si 1.72 1.71 3.00", "O 2.95 1.78 -1.89", "O 1.78 2.96 1.94", "O 2.96 -1.62 -2.57", "O 1.73 3.88 -0.40", "O -1.62 2.96 2.62", "O 3.88 1.74 0.46", "O -1.59 3.84 -1.05", "O 3.84 -1.58 1.11", "O 1.73 0.49 -4.01", "O 0.49 1.73 4.06"]}, "warnings_in_any_run_including_those_set_aside": {"cutoff_below_recommended": "The cutoff of 420 eV is below the recommended 500 eV.", "changed_orbitals": "An atom's p, d or f electrons moved to other orbitals or atoms between two SCF runs.", "barrier_in_doubt": "The path is highest at an end point, so it has no barrier, to the accuracy of force_tolerance.", "neb_end_point": "The last end point has a residual force of 0.216 eV/Å, so the barrier from this end point is underestimated.", "lost_moment": "An atom or the cell lost its initial magnetic moment."}, "run_times": ["a first look at one charge, with several r²SCAN relaxations side by side, in our DFT code (97 atoms): 223 s on 16 vCPUs (AMD EPYC).", "a stretch of the search, which is many r²SCAN relaxations and elastic bands, in our DFT code, 2 runs (97 to 325 atoms): 1,412 to 2,673 s each on 16 vCPUs (AMD EPYC).", "r²SCAN single point, in our DFT code, 2 runs (97 atoms): 23 to 25 s each on 16 vCPUs (AMD EPYC).", "r²SCAN single point, at the higher cutoff and on the finer mesh, in our DFT code, 3 runs (325 atoms): 95 to 105 s each on 16 vCPUs (AMD EPYC).", "relaxations in r²SCAN and then in HSE06, in our DFT code, 2 runs (97 atoms): 70 to 83 s each on 16 vCPUs (AMD EPYC).", "elastic bands in r²SCAN and then in HSE06, with their ends' relaxations, in our DFT code (97 atoms): 270 s on 16 vCPUs (AMD EPYC).", "HSE06 single point, in our DFT code (97 atoms): 43 s on 16 vCPUs (AMD EPYC).", "r²SCAN single points that test a closed shell against spin-polarised states, in our DFT code, 3 runs (97 to 325 atoms): 52 to 287 s each on 16 vCPUs (AMD EPYC)."]}